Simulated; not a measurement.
{"formula": "NiPd2Ag", "space_group": "P4/mmm", "property": "electric field gradients and quadrupole couplings", "method": {"name": "r²SCAN", "program": "our DFT code", "known_error": "In our tests on 74 crystals, none a known magnet or with a U, 83 quadrupole couplings lay typically 10% from the measured ones, but small ones can be far off, and in four salts with nearly degenerate d orbitals Fe's Mössbauer splittings were mostly 1.6 to 3 times too large."}, "notes": ["The gradients are for atoms at rest. Vzz is the tensor's principal value of largest size. A coupling is the size of eQVzz/h, for the isotope's tabulated quadrupole moment Q (Stone, IAEA, INDC(NDS)-0833, 2021).", "The gradient at Pd is what is left of large parts that cancel. In our repeats of gradients over 0.3 × 10²¹ V/m² that passed our other checks, our DFT code's and VASP's sizes differed by over a quarter at 3 of 36 sites of Pd and 12 of 55 of Pt.", "The gradient at Ni is less sure than the known error says. In our repeats of gradients over 0.3 × 10²¹ V/m² that passed our other checks, our DFT code's and VASP's sizes differed by over a quarter at 17 of 48 sites of Ni and 12 of 44 of Ir, against 4% of all others.", "The gradients are those of the magnetic state, whose order, uneven filling of the orbitals or slight distortion can give a site a gradient or an asymmetry that the structure's symmetry forbids. Where it makes a site's atoms differ, the largest is given. An NQR line leaves out the hyperfine field of that order, which would split it.", "The remaining notes are on the crystal's structure and ground state.", "r²SCAN can give a metal moments that are too large, or that the real one lacks, and can choose the wrong order."], "caution": "Some of these results are doubtful; see the notes after them.", "values": {"sites": {"Ni": {"Vzz_1e21_V_per_m2": 1.45, "asymmetry": 0.0, "Vzz_axis": "along c", "isotope": "61Ni", "quadrupole_coupling_size_MHz": 5.67, "highest_NQR_line_MHz": 2.84}, "Pd": {"Vzz_1e21_V_per_m2": 0.31, "asymmetry": 0.0, "isotope": "105Pd", "quadrupole_coupling_size_MHz": 5.01, "highest_NQR_line_MHz": 1.5}, "Ag": {"Vzz_1e21_V_per_m2": -0.85, "asymmetry": 0.0}}}, "structure": {"cell": {"a": 2.803, "c": 7.379}, "sites": [["Ni", "1a", 0, 0, 0], ["Pd", "2h", 0.5, 0.5, 0.2208], ["Ag", "1b", 0, 0, 0.5]], "relaxed_in": "r²SCAN", "starting_structure": "a calculated one from the Alexandria database"}, "ground_state": {"method": "r²SCAN", "program": "our DFT code", "energy_above_hull_meV_per_atom": 28, "magnetic_order": "antiferromagnetic", "kind_of_order_is_decided_in_this_method": false}, "notes_on_the_results": {"notes": ["By Löwdin's projections, Ni's d orbitals hold 8.69 electrons, and dxy + dx²−y² − (dxz + dyz)/2 − dz² is +0.07, with z along the axis of Vzz. These counts move charge from anions to cations, so they compare only between sites with like neighbours, and to about 0.03 electron. A positive imbalance makes Vzz more positive, but uneven p orbitals, which aren't counted, often outweigh it.", "At Pd and Ag, a coarser mesh of k-points may change the gradient by up to a quarter, or by 0.04 × 10²¹ V/m² where it is small.", "The remaining notes are on the crystal's structure and ground state.", "The magnetic order is undecided, since the lowest states are too close to rank with confidence."]}, "run_times": {"this_property": ["Our DFT code, r²SCAN single point with electric field gradients, 2 runs (8 atoms, spin-polarised): 16 s (1,536 k-points) and 53 s (3,528 k-points) on 16 vCPUs (AMD EPYC).", "Our DFT code, r²SCAN single point (8 atoms, 1,734 k-points, spin-polarised): 39 s on 16 vCPUs (AMD EPYC).", "Together these used 29 vCPU-minutes."]}}